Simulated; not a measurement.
{"formula": "Ag2SO4", "space_group": "I-42m", "property": "band gap under pressure", "method": {"name": "r²SCAN, from cells of slightly less and more volume with the shape and atoms relaxed, at 0 K", "program": "dft", "known_error": "In our tests of r²SCAN on nine mostly stiff crystals without moments, the gap's dE/d ln V was on average 1.0 eV from the measured one and its dE/dP 7 meV per GPa, though a soft crystal's error per GPa can be many times that."}, "notes": ["The remaining notes are on the crystal's structure and ground state.", "r²SCAN puts Cu's and Ag's filled d levels too high, so such a compound's gap is typically 0.8 to 1.5 eV too narrow, and can close."], "caution": "The crystal's structure or ground state is in some doubt; see the notes after the results.", "values": {"gap_slope_with_pressure_meV_per_GPa": -43.9, "gap_slope_with_log_volume_eV": 1.55, "least_direct_gap_slope_with_log_volume_eV": 3.57, "hydrostatic_bulk_modulus_GPa": 35.2}, "structure": {"cell": {"a": 5.953, "c": 5.959}, "sites": [["Ag", "4d", 0, 0.5, 0.25], ["S", "2a", 0, 0, 0], ["O", "8i", 0.1459, 0.1459, 0.141]], "relaxed_in": "r²SCAN", "starting_structure": "a calculated one from the Alexandria database"}, "ground_state": {"method": "r²SCAN", "program": "dft", "energy_above_hull_meV_per_atom": 26, "band_gap_eV": 1.34, "magnetic_order": "none"}, "notes_on_the_results": {"notes": ["With 2% less and more volume (steps of 0.02 in ln V), and the shape and atoms relaxed, the pressure changes by +0.78 and −0.63 GPa, which is a bulk modulus of 35.2 GPa. Each 1% of volume changes a by 0.00% and c by 1.01%.", "The r²SCAN gap changes by −29 meV when squeezed and by +33 meV when stretched, so dE/d ln V is 1.55 eV and dE/dP is −43.9 meV per GPa.", "The least direct gap changes by −80 meV when squeezed and by +63 meV when stretched, so its dE/d ln V is 3.57 eV and its dE/dP is −101.2 meV per GPa.", "The remaining notes are on the crystal's structure and ground state.", "The crystal lies 26 meV per atom above another structure of this formula, one from the Materials Project in space group Fddd."]}, "run_times": {"this_property": ["r²SCAN relaxation in a fixed cell, 7 runs (7 atoms, 7×7×7 k-mesh): from 12 s (1 step) to 20 s (4 steps) on 4 vCPUs (AMD EPYC), summing to 1.8 min.", "r²SCAN single point with band energies, 3 runs (7 atoms, 5×5×5 k-mesh, bands at 39 k-points): 8 to 11 s each on 4 vCPUs (AMD EPYC), summing to 30 s.", "Together these used 9.3 vCPU-minutes."]}}